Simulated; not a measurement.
{"property": "XPS core-level shifts at a defect", "host": "wurtzite AlN", "formula": "AlN", "space_group": "P6_3mc", "defect": "Os on a site of Al", "symbol": "Os_Al(+1)", "charge": 1, "series": ["Core-level shifts of the host's atoms around a guest on a site of Al in wurtzite AlN"], "method": "Every value is calculated by DFT, and not measured, in the plane-wave PAW program VASP 6.6.1. The cell has 160 sites, on a lattice from r²SCAN in our DFT code, with one mean-value k-point, a cutoff of 410 eV and the PAW files Al_GW, N and Os_pv. The start is the lowest state of this charge in an earlier search of many sites, shapes and spins, in r²SCAN and HSE06. Its relaxation is in the meta-GGA r²SCAN, as a closed shell. That state's bonds, charges and core levels are used to choose at most three atoms, within 5.5 Å of the defect. On that structure, r²SCAN, the screened hybrid HSE06 and the GGA PBEsol give each one's binding energy as the difference of two total energies (ΔSCF), without and with a whole core hole. Its electron leaves the cell, the valence electrons relax, and the atoms and the other core electrons are held. The hole has no spin, and there is no spin–orbit coupling. Such an energy holds a constant of the PAW file, so only its shift is given, from a reference in the same supercell. Our own code aligns each cell with the perfect one by its far atoms' core levels, and takes out the potential of a charged defect's images, as Kumagai and Oba's point charges (Phys. Rev. B 89, 195205) in the crystal's calculated static permittivity. Bader charges are from critic2, with the smooth valence density summed in the whole density's basins, so they can differ from all-electron ones. The warm-ups start from neutral atoms' density, which in a charged cell draws a harmless warning from VASP's mixer (BRMIX).", "definitions": "A positive shift is to a higher binding energy. It's that between two peaks of one sample, with one Fermi level, in the limit of few defects. A defect that moves the Fermi level also moves all the peaks together, which isn't counted. A charged defect's own potential is counted, with no screening by free carriers or by a nearby defect of the other sign. The initial-state part is from the Kohn–Sham core level in the ground state, and the screening part is the rest, which is negative where the electrons screen the hole better than at the reference. The final state is the one that an SCF with a closed shell reached, and there are no satellites, widths or intensities. Few atoms lie beside a dilute defect, so a shift doesn't show that its peak could be seen. A small v is a vacancy.", "lab_check": "This method missed its lab check, whose mark was a mean miss of 25%. On 36 shifts of a host's atom with one or two known bonds changed, r²SCAN's mean miss was 0.63 eV, or 56% of the measured shifts' mean size (59% in HSE06 and 52% in PBEsol). Of the 34 that were measured at 0.3 eV or more, it gave 33 the right sign and 1 almost no shift, but it gave the smaller shift of Si–H in silicon the wrong sign. All are lines of O, C, Si, Ge or As, so no metal's line was checked, and none was measured at a lone defect in a bulk crystal. They are of the same bond at a surface, at an interface or in a film, where its strain, screening and charge differ. Our shift was too large in 13 of the 14 where our defect was charged (mostly O–H), and too small in 15 of the 22 where it was neutral. On 6 shifts between two forms of a guest, mostly in heavily doped or implanted samples, r²SCAN's mean miss was 2.55 eV (89%), with every sign right. Most of that miss is from two shifts in SiO₂ between forms of opposite charge, which it made about 2.5 times too large.", "known_error": "In our tests in r²SCAN, a cell about twice as large moved 35 shifts at 16 charged defects by a mean 0.02 eV (1.5% of their mean size) and at most 0.08, and 12 shifts at 6 neutral ones by a mean 0.04 eV (6%) and at most 0.15, at a deep defect in silicon. A cutoff of 600 eV with harder PAW files for the light elements moved 20 shifts by a mean 0.01 eV (0.7%). Like atoms' core levels in the perfect cells differ by up to 0.04 eV, and mostly by under 0.01, so a shift of under 0.1 eV means little. Searching 47 defects again, with three times the random moves, found a state that was over 0.1 eV lower at 5 of their 154 stable charges (3%), all in oxides.", "notes": ["Os's own line isn't given, as this defect is the reference for Os's other forms in this crystal.", "In our tests on a few gas molecules, the frozen core of this PAW file for Al put two Al 2p shifts a mean 0.15 eV (12%) off all-electron ΔSCF's in PySCF."], "lines": [{"line": "N 1s", "atom": "N2", "which": "the N whose bonds the defect changes most, or one of several such, which is on or near a site of its own, 2.0 Å from the nearest part of the defect", "neighbours_in_r²SCAN": "3 Al at 1.91 Å and 1 Os at 1.96 Å", "Bader_charge_in_r²SCAN_e": -1.94, "against": "the line of N in the perfect crystal", "shift_eV": {"r²SCAN": 1.08, "HSE06": 1.12, "PBEsol": 1.09}, "agreement_between_methods": "The three methods agree on the sign. They span 0.04 eV, or 4% of their mean size.", "parts_in_r²SCAN_eV": {"initial_state": 1.54, "screening": -0.46}, "alignment_and_images_included_in_r²SCAN_eV": 0.42, "reference_sites_in_r²SCAN": [{"neighbours": "4 Al at 1.89 to 1.90 Å", "Bader_charge_e": -2.4}]}, {"line": "Al 2p", "atom": "Al17", "which": "of the Al at and around the defect, the one with the largest initial-state shift, which is on or near a site of its own, 4.7 Å from the nearest part of the defect", "neighbours_in_r²SCAN": "4 N at 1.88 to 1.99 Å", "Bader_charge_in_r²SCAN_e": 2.4, "against": "the line of Al in the perfect crystal", "shift_eV": {"r²SCAN": 0.66, "HSE06": 0.69, "PBEsol": 0.65}, "agreement_between_methods": "The three methods agree on the sign. They span 0.04 eV, or 6% of their mean size.", "parts_in_r²SCAN_eV": {"initial_state": 0.72, "screening": -0.06}, "alignment_and_images_included_in_r²SCAN_eV": 0.38, "reference_sites_in_r²SCAN": [{"neighbours": "4 N at 1.89 to 1.90 Å", "Bader_charge_e": 2.4}]}], "structure_in_r²SCAN": {"shape": "One Os lies on a 4-fold site of Al, with 4 N at 1.96 to 2.11 Å.", "largest_force_eV_per_Å": 0.03, "triplet_above_the_closed_shell_at_this_structure_and_k_point_eV": 0.97, "nearest_and_most_shifted_atoms": {"columns": "atom, x, y and z (Å from the defect's middle), Bader charge (e), and initial-state shift (eV; Al 2p and N 1s) from its own site in the perfect crystal, or for one of the defect's own atoms from its reference", "rows": ["Os1 0.000 0.000 0.000 +1.27 –", "N2 1.668 -0.964 -0.355 -1.94 +1.54", "N3 -1.668 -0.964 -0.356 -1.94 +1.54", "N4 0.000 1.929 -0.355 -1.95 +1.53", "N5 0.000 -0.001 2.108 -2.01 +1.24", "N6 0.000 -0.001 -2.700 -2.33 +1.13", "Al7 0.000 1.851 -2.267 +2.40 +0.56", "Al8 1.603 -0.927 -2.268 +2.40 +0.57", "Al9 -1.603 -0.927 -2.269 +2.40 +0.56", "Al10 -3.168 0.015 0.298 +2.40 +0.51", "Al11 3.169 0.014 0.298 +2.40 +0.51", "Al12 -1.574 -2.755 0.297 +2.40 +0.52", "Al13 1.599 2.741 0.297 +2.40 +0.52", "Al14 1.574 -2.755 0.298 +2.40 +0.52", "Al15 -1.598 2.742 0.296 +2.40 +0.51", "Al16 0.000 1.800 2.741 +2.40 +0.43", "Al17 0.001 -0.001 -4.686 +2.40 +0.72"]}, "primitive_cell_Å": ["3.1071 0.0000 0.0000", "-1.5536 2.6908 0.0000", "0.0000 0.0000 4.9789"], "supercell_matrix": [[-4, 0, 0], [1, -2, 2], [2, 5, 0]], "nearest_image_Å": 12.4}, "run_times": ["r²SCAN relaxation in VASP, with core levels and a triplet's single point (160 atoms): 658 s on 16 vCPUs (Intel Xeon).", "r²SCAN relaxation of the perfect cell in VASP, with core levels (160 atoms): 205 s on 16 vCPUs (AMD EPYC).", "r²SCAN single point in VASP, and its Bader charges in critic2, 2 runs (160 atoms): 162 to 245 s each on 16 vCPUs (AMD EPYC).", "r²SCAN single points without a core hole and with each, in VASP, from a semilocal warm-up, 3 runs (160 atoms): 252 to 486 s each on 16 vCPUs (AMD EPYC).", "HSE06 single point without a core hole, in VASP, from a semilocal warm-up, 2 runs (160 atoms): 627 to 677 s each on 16 vCPUs (AMD EPYC, Intel Xeon).", "HSE06 single point with a core hole, in VASP, from a semilocal warm-up, 4 runs (160 atoms): 383 to 785 s each on 16 vCPUs (AMD EPYC).", "PBEsol single points without a core hole and with each, in VASP, from a semilocal warm-up, 3 runs (160 atoms): 89 to 219 s each on 16 vCPUs (Intel Xeon).", "PBEsol single point without a core hole, in VASP, from a semilocal warm-up (160 atoms): 59 s on 16 vCPUs (Intel Xeon)."]}